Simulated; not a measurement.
{"material": "amorphous Y₉₀Hf₁₀ oxide", "nominal_atomic_percent": {"Hf": 3.92, "O": 60.78, "Y": 35.29}, "how_its_cells_were_made": "The learned potential PET-MAD-S 1.6 cooled 6 melts of about 102 atoms (starting temperature 3700 to 3900 K) at 83 to 740 K/ps, with its pressure corrected to DFT's, to 45% of their starting temperature, and then to 300 K in a few ps. VASP, in r²SCAN+rVV10 without spin, then relaxed each glass's atoms and volume at 0 K. Springs kept the hot anions from pairing. So fast a quench leaves more disorder than a real glass has, and the composition may really crystallise or unmix.", "cell": "Number 5 of 6. One cell's values scatter about the glass's.", "atoms_in_the_cell": {"Hf": 4, "O": 62, "Y": 36}, "structure": {"method": "A learned potential's quench, last relaxed in r²SCAN+rVV10 by our DFT code.", "cubic_cell_side_angstrom": 11.431, "positions_angstrom": {"Hf": [[8.81, 3.49, 2.45], [5.96, 7.18, 0.45], [1.08, 9.18, 1.31], [5.92, 7.39, 6.19]], "O": [[7.09, 3.15, 3.74], [6.06, 0.05, 1.32], [0.18, 10.5, 11.3], [4.69, 5.95, 7.39], [8.05, 7.56, 11.24], [3.8, 3.11, 8.17], [3.59, 11.04, 10.21], [7.81, 4.78, 9.03], [6.81, 5.62, 1.36], [9.06, 2.16, 9.42], [4.32, 4.13, 5.21], [2.57, 5.37, 10.28], [1.66, 7.89, 2.82], [0.52, 10.52, 2.8], [1.26, 2.31, 10.41], [10.23, 1.7, 0.77], [3.93, 9.95, 4.68], [1.57, 7.64, 5.62], [5.12, 8.55, 10.41], [0.18, 2.77, 7.21], [1.12, 10.42, 5.49], [4.68, 3.73, 2.46], [7.49, 2.51, 1.18], [4.55, 6.88, 4.66], [9.31, 3.78, 5.84], [11.43, 5.93, 0.83], [7.47, 7.92, 7.43], [5.38, 5.82, 10.5], [5.76, 8.75, 1.84], [1.99, 8.38, 8.4], [8.35, 5.31, 3.31], [6.81, 0.34, 4.17], [4.6, 8.43, 7.38], [10.51, 7.85, 9.48], [8.62, 10.6, 1.24], [3.85, 11.15, 7.43], [10.62, 8.43, 1.41], [9.16, 4.47, 0.66], [10.11, 8.3, 6.05], [6.83, 5.61, 5.72], [1.95, 8.33, 11.16], [6.7, 10.64, 7.07], [10.79, 4.07, 2.76], [4.06, 1.27, 3.92], [10.51, 6.74, 3.73], [2.98, 10.08, 1.89], [9.33, 0.41, 6.52], [9.87, 5.97, 7.43], [1.65, 5.72, 7.72], [4.28, 6.58, 1.59], [6.96, 8.51, 4.75], [1.23, 1.69, 4.51], [9.31, 10.08, 3.94], [9.63, 1.92, 3.65], [6.55, 1.99, 6.8], [6.22, 0.48, 9.7], [8.95, 10.95, 9.86], [1.53, 4.67, 4.63], [11.21, 4.58, 9.74], [0.47, 11.32, 8.5], [1.99, 4.06, 1.77], [5.11, 2.98, 11.09]], "Y": [[3.81, 4.62, 0.57], [9.76, 3.88, 8.16], [11.28, 8.76, 4.25], [5.17, 0.26, 5.72], [8.43, 9.65, 5.99], [3.88, 8.21, 3.08], [5.79, 1.83, 2.57], [0.17, 7.37, 7.38], [11.24, 3.29, 4.82], [7.09, 4.2, 11.04], [4.59, 10.18, 0.49], [0.02, 3.66, 0.48], [7.9, 0.72, 8.24], [1.68, 3.74, 8.72], [0.89, 5.8, 2.82], [3.86, 6.87, 9.17], [8.5, 6.83, 8.96], [7.74, 0.72, 11.41], [9.01, 6.05, 5.34], [9.62, 9.27, 11.06], [9.33, 6.46, 1.63], [2.89, 5.83, 5.93], [10.19, 0.19, 2.42], [8.12, 1.92, 5.22], [7.25, 10.01, 2.93], [1.73, 10.06, 9.7], [5.53, 3.99, 7.01], [5.32, 10.03, 8.66], [2.33, 11.28, 3.79], [10.89, 0.98, 10.17], [4.28, 1.64, 9.66], [0.13, 0.61, 6.57], [2.97, 3.19, 3.75], [5.99, 5.14, 3.56], [0.71, 6.55, 10.4], [2.77, 9.34, 6.48]]}}, "density": {"method": "The volume that VASP's r²SCAN+rVV10 gave after the learned potential's quench.", "known_error": "It was 4% from the measured density (root mean square) in 45 oxide glasses and dense films.", "g_per_cm3": 5.45}, "thermal_conductivity": {"method": "Calculated by the harmonic theory of Allen and Feldman, in r²SCAN+rVV10 without spin, by our plane-wave PAW DFT code. That relaxed the cell's atoms again at its volume, to 0.003 eV/Å, and found its force constants by perturbation theory, at 500 eV and Γ. They were interpolated to 4×4×4 wavevectors, with the long-ranged forces of the Born charges. A mode's diffusivity sums its couplings to the others by the heat flux, and we gave that sum's delta function a Gaussian's standard deviation of 0.99 meV, which is four spacings of the lower half of the modes. The modes have Bose–Einstein statistics, and the structure is frozen at every temperature. Anharmonicity, the long free paths of sound waves, any electrons' heat and a film's interfaces are left out.", "known_error": "It usually reads low, and it failed its check on films. For about 55 bulk oxide glasses at room temperature, it gave a median 0.8 of the measured value, and 0.65 to 1.1 for eight in ten. About a quarter of those were measured as diffusivities, which we multiplied by our own heat capacities. For 19 oxide and nitride films the median was 0.8 too, but that range was 0.5 to 1.6, and it predicted the changes between one laboratory's films no better than assuming none. In–Zn and In–Ga–Zn oxides read 0.45 to 0.75, and no oxide of Hf or Zr could be checked. Other temperatures are nearly unchecked, and the cold values can be much lower still, as Si₃N₄'s was at 100 K.", "at_300_k_w_per_m_k": 0.895, "along_x_y_and_z_at_300_k_w_per_m_k": [0.861, 0.906, 0.918], "by_temperature_w_per_m_k": {"100 K": 0.485, "150 K": 0.659, "200 K": 0.772, "250 K": 0.846, "300 K": 0.895, "400 K": 0.952, "500 K": 0.983, "600 K": 1.0}}, "dielectric_response": {"method": "Perturbation theory in r²SCAN+rVV10 by our DFT code, on a shifted 2×2×2 mesh, with the ions' part from the harmonic modes at Γ. One soft mode can dominate that part in a cell.", "known_error": "These weren't themselves checked against measurements. In 356 oxide cells both constants were a median 2% above those of a method in VASP, whose static constant erred by about 25% against measured oxides. That one was 1.6 to 1.8 times too high for five of nine films with much La or Zr, and only 0.4 to 0.6 of the four highest measured constants, those of Nb₂O₅, SrTa₂O₆, LaLuO₃ and a bismuth borate.", "electronic_dielectric_constant": 3.89, "static_dielectric_constant": 17.9, "mean_born_charges_e": {"Hf": 4.67, "O": -2.44, "Y": 3.69}}, "notes_on_the_results": {"remarks": ["2 of the 6 melts showed Bragg peaks at first, and ended amorphous only when cooled again, faster."]}, "run_times": ["r²SCAN+rVV10 relaxation, perturbation theory with a field and Allen–Feldman sums in our DFT code (102 atoms): 724 s on 16 vCPUs (AMD EPYC)."]}